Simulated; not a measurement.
{"material": "Co on ZnTe(001)", "family": "semiconductors under one contact", "design": {"semiconductor": "ZnTe", "face": "(001)", "contact": "Co"}, "name": "Co on ZnTe(001)", "semiconductor": "ZnTe", "semiconductor_face": "(001)", "contact": "Co", "contact_structure": "hcp", "contact_space_group": "P6_3/mmc", "spin": "collinear, started from parallel moments", "terminating_element": null, "segregated_element": null, "method": "Periodic cells of alternating semiconductor and contact, each with two interfaces and its own orientation of the contact, which takes the strain. The learned potential PET-MAD chose each cell's endings and arrangement. Our DFT code then relaxed all but the semiconductor's middle in r²SCAN (PAW, 480 eV). A barrier joins r²SCAN's Fermi level to the bulk's HSE06 band edges through the electrostatic potential in that middle, with spin–orbit coupling in the valence edge. It and the interface energy are means of the cell's two interfaces. The interface energy is against the bulk semiconductor and the strained contact, whose strain energy is r²SCAN's, at the chemical potentials given, which are in the middle of any range that is left free, and against the pure element for any added atoms. What any stress in that crystal adds to their difference is taken out. The comparison with measurements doesn't test that strain energy. The interface energy with no reservoir has each cell at the potentials that favour it least, of those that the two crystals allow. A relaxation has settled once its forces are under 0.12 eV/Å and the next step promises under 0.03 eV, or once they are under 0.35 eV/Å and two steps have gained under 0.03 eV.", "check_against_measurements": {"summary": "The calculated electron barriers were compared with 84 published values, for cleanly laid metals and a few silicides on 16 semiconductors, and their difference between two semiconductors under one contact was 0.42 eV off (root mean square), or 0.38 eV without two partly finished cases. Diamond, SiC, GaN and ZnO were then set aside, as their barriers had been 0.6 to 1.2 eV off in separate checks of changing the contact, and on the other eleven it was 0.30 eV off, against 0.58 eV for predicting none, with barriers that were 0.16 eV too low on average, and nearly 0.4 eV on ZnS, ZnTe and CdTe. The difference between two contacts on one III–V crystal was worse than predicting none, and so was that between two nitrides or other such compounds on Si or Ge. On Ge, counting a later comparison, six of the seven contacts that were calculated under 0.35 eV measure 0.49 to 0.60. The ordered alloys, InAs, GaSb, AlSb, AlP, BP, BAs, BeTe, CdSe, the polar faces of CdS, compound contacts on any of these but Si and Ge, hole barriers, interface energies and the effect of changing the face are unchecked.", "properties": {"electron barrier": {"bar": "missed, with an error in a change of 0.42 eV, against a bar of 0.40 and 1.50 for predicting no change, once two partly finished cases are counted", "least_change_taken_as_resolved": "0.45 eV"}}, "failed": {"a barrier's change between two contacts on one III–V crystal": "an error in a change of 0.22 eV, against a bar of 0.40 and 0.17 for predicting no change", "a barrier's change between two nitrides or other such compounds on Si or Ge": "an error in a change of 0.36 eV, against a bar of 0.40 and 0.26 for predicting no change"}}, "notes": ["every interface is clean and at 0 K; the search lets the outer 3 to 4 Å of each crystal mix, which for a reactive metal can take up most or all of the contact, as that may be only 11 Å thick", "the search is short and can miss the lowest arrangement, and the barriers have no image lowering or band bending", "the k-mesh is shifted to leave out the zone's centre, so states at a band's very edge aren't sampled; a negative barrier means that the Fermi level lies in the band, and its size is rough", "VASP supplied the band edges' small steps from the k-mesh to the true extrema, and the spin–orbit shift"], "caution": "Some of these results are doubtful; see the notes after them.", "electron_barrier_eV": 1.7, "hole_barrier_eV": 0.26, "hse06_band_gap_eV": 1.96, "interface_energy_J_per_m2": 1.62, "interface_energy_with_no_reservoir_J_per_m2": 1.87, "values_are": "means over the cells", "cells_without_a_result": 0, "barrier_standard_error_eV": null, "barrier_standard_error_is": null, "chemical_potentials_against_the_elements_eV": {"Zn": -0.57, "Te": -0.57, "Co": 0.0}, "cells": [{"contact_face": "(10-11)", "contact_strains_percent": [-0.0, -5.0], "area_angstrom2": 74.8, "formula": "Co98Te36Zn31", "electron_barrier_eV": 1.69, "hole_barrier_eV": 0.26, "interface_energy_J_per_m2": 1.63, "rough_electron_barriers_at_the_semiconductors_upper_and_lower_faces_from_the_field_in_its_middle_eV": null, "k_mesh": [4, 4, 1], "largest_force_eV_per_angstrom": 0.105, "relaxation_settled": true, "thickest_mixed_layer_angstrom": 0.0, "contact_atoms": 98, "contact_atoms_over_3.6_angstrom_from_the_semiconductors": 70, "structure_from_the_learned_potential": {"lattice_angstrom": [[-8.647, 0.0, 0.0], [-4.324, -8.647, 0.0], [1.058, -4.104, 38.948]], "species": ["Co", "Co", "Co", "Co", "Co", "Co", "Co", "Co", "Co", "Co", "Co", "Co", "Co", "Co", "Co", "Co", "Co", "Co", "Co", "Co", "Co", "Co", "Co", "Co", "Co", "Co", "Co", "Co", "Te", "Te", "Te", "Te", "Zn", "Zn", "Zn", "Zn", "Te", "Te", "Te", "Te", "Zn", "Zn", "Zn", "Zn", "Te", "Te", "Te", "Te", "Zn", "Zn", "Zn", "Zn", "Te", "Te", "Te", "Te", "Zn", "Zn", "Zn", "Zn", "Te", "Te", "Te", "Te", "Zn", "Zn", "Zn", "Zn", "Te", "Te", "Te", "Te", "Zn", "Zn", "Zn", "Zn", "Te", "Te", "Te", "Te", "Zn", "Zn", "Zn", "Zn", "Te", "Te", "Te", "Te", "Zn", "Zn", "Te", "Zn", "Te", "Te", "Te", "Co", "Co", "Co", "Co", "Co", "Co", "Co", "Co", "Co", "Co", "Co", "Co", "Co", "Co", "Co", "Co", "Co", "Co", "Co", "Co", "Co", "Co", "Co", "Co", "Co", "Co", "Co", "Co", "Co", "Co", "Co", "Co", "Co", "Co", "Co", "Co", "Co", "Co", "Co", "Co", "Co", "Co", "Co", "Co", "Co", "Co", "Co", "Co", "Co", "Co", "Co", "Co", "Co", "Co", "Co", "Co", "Co", "Co", "Co", "Co", "Co", "Co", "Co", "Co", "Co", "Co", "Co", "Co", "Co", "Co"], "cartesian_positions_angstrom": [[-2.033, -1.112, -16.592], [-6.357, -7.318, -16.594], [-2.038, -3.62, -16.593], [-6.366, -4.812, -16.583], [-6.36, -2.356, -16.579], [-10.688, -6.078, -16.572], [-10.696, -8.536, -16.503], [-8.359, -3.608, -16.257], [-8.368, -6.083, -16.26], [-4.044, -2.351, -16.255], [-4.04, -4.821, -16.254], [-8.359, -1.112, -16.238], [-4.037, -7.318, -16.235], [-4.054, 0.106, -16.233], [-5.45, -6.034, -14.789], [-9.771, -2.395, -14.79], [-9.747, -4.824, -14.722], [-5.423, -3.606, -14.695], [-5.441, -1.115, -14.665], [-9.763, -7.316, -14.662], [-1.127, 0.109, -14.63], [-7.397, -7.338, -14.479], [-3.074, -1.096, -14.468], [-3.083, -3.599, -14.452], [-7.417, -2.408, -14.45], [-7.424, -4.839, -14.439], [-11.734, -6.016, -14.442], [-7.483, 0.106, -14.269], [-8.868, -1.498, -12.738], [-4.534, -6.926, -12.734], [-4.256, -2.302, -12.711], [-8.55, -6.179, -12.665], [-6.689, -3.677, -12.479], [-5.947, 0.104, -12.459], [-10.972, -4.724, -12.455], [-6.584, -6.554, -10.612], [-2.158, -4.104, -9.961], [-2.23, -0.281, -9.897], [-10.763, -8.711, -9.926], [-6.483, -4.131, -9.887], [-0.021, -0.012, -8.479], [-4.351, -0.016, -8.374], [-4.22, -4.309, -8.402], [-8.727, -4.32, -8.402], [-4.328, -6.496, -6.915], [-8.644, -6.476, -6.879], [-8.642, -2.151, -6.878], [-4.328, -2.177, -6.842], [-6.486, -2.162, -5.35], [-2.162, -2.162, -5.35], [-6.486, -6.486, -5.35], [-10.809, -6.486, -5.35], [-6.486, 0.0, -3.822], [-2.162, 0.0, -3.822], [-6.486, -4.324, -3.822], [-10.809, -4.324, -3.822], [-4.324, -4.324, -2.293], [-8.647, -4.324, -2.293], [0.0, 0.0, -2.293], [-4.324, 0.0, -2.293], [-4.324, -2.162, -0.764], [-8.647, -2.162, -0.764], [-4.324, -6.486, -0.764], [-8.647, -6.486, -0.764], [-10.809, -6.486, 0.764], [-6.486, -6.486, 0.764], [-6.486, -2.162, 0.764], [-2.162, -2.162, 0.764], [-10.809, -4.324, 2.293], [-6.486, -4.324, 2.293], [-6.486, 0.0, 2.293], [-2.162, 0.0, 2.293], [-8.647, -8.647, 3.822], [-4.324, -8.647, 3.822], [-4.324, -4.324, 3.822], [-8.647, -4.324, 3.822], [-8.647, -6.486, 5.35], [-4.324, -6.486, 5.35], [-4.324, -2.162, 5.35], [-8.647, -2.162, 5.35], [-2.162, -2.154, 6.896], [-6.479, -2.276, 6.872], [-10.79, -6.367, 6.885], [-6.501, -6.484, 6.908], [-2.484, -0.009, 8.408], [-10.552, -4.28, 8.447], [-6.693, -4.333, 8.462], [-6.392, -0.027, 8.408], [-4.294, -4.456, 9.26], [-4.474, -8.465, 9.31], [-4.323, -6.452, 11.093], [-6.148, -0.17, 11.058], [-8.742, -1.701, 11.458], [-8.555, -6.412, 11.484], [-4.258, -2.705, 11.495], [-5.717, -6.464, 13.09], [-5.686, -1.497, 13.091], [-9.987, -7.691, 13.101], [-1.378, -0.297, 13.115], [-5.696, -3.995, 13.131], [-10.011, -5.213, 13.137], [-10.051, -2.821, 13.16], [-3.338, -6.464, 13.364], [-7.668, -0.288, 13.358], [-7.65, -7.719, 13.435], [-7.668, -2.79, 13.439], [-3.351, -4.021, 13.448], [-7.66, -5.205, 13.456], [-3.336, -1.5, 13.458], [-4.754, -7.706, 14.907], [-4.761, -5.245, 14.928], [-4.759, -0.28, 14.932], [-9.085, -1.517, 14.944], [-9.085, -4.004, 14.952], [-4.769, -2.758, 14.956], [-9.084, -6.469, 14.968], [-11.088, -7.703, 15.241], [-6.757, -1.517, 15.257], [-11.09, -5.251, 15.278], [-6.747, -6.472, 15.283], [-6.753, -3.999, 15.294], [-2.427, -0.283, 15.29], [-2.439, -2.766, 15.3], [-3.831, -1.521, 16.801], [-8.151, -0.288, 16.791], [-8.148, -7.703, 16.807], [-3.831, -4.005, 16.8], [-8.153, -2.756, 16.796], [-3.827, -6.477, 16.796], [-8.148, -5.23, 16.811], [-1.498, -1.529, 17.137], [-5.825, -0.288, 17.124], [-5.818, -7.7, 17.136], [-10.147, -4.0, 17.136], [-5.825, -2.752, 17.133], [-10.144, -6.474, 17.139], [-5.819, -5.242, 17.134], [-2.879, -2.763, 18.66], [-7.2, -1.527, 18.66], [-2.872, -0.292, 18.665], [-2.878, -5.232, 18.659], [-7.197, -3.996, 18.662], [-11.522, -7.702, 18.663], [-7.197, -6.464, 18.666], [-9.194, -2.763, 18.98], [-4.871, -1.528, 18.98], [-0.542, -0.292, 18.985], [-9.194, -5.233, 18.985], [-4.872, -3.996, 18.986], [-9.19, -7.704, 18.988], [-4.868, -6.465, 18.983], [-10.572, -3.996, 20.512], [-6.244, -2.762, 20.525], [-1.922, -1.529, 20.507], [-10.569, -6.466, 20.512], [-6.241, -5.225, 20.527], [-6.25, -0.299, 20.504], [-6.247, -7.696, 20.505], [-8.24, -3.995, 20.837], [-3.923, -2.774, 20.845], [-8.24, -1.528, 20.844], [-8.238, -6.464, 20.844], [-3.921, -5.22, 20.846], [-3.917, -0.299, 20.84], [-3.916, -7.696, 20.842]]}, "structure_relaxed_in_r2scan": {"lattice_angstrom": [[-8.647, 0.0, 0.0], [-4.324, -8.647, 0.0], [0.604, -3.947, 39.755]], "species": ["Co", "Co", "Co", "Co", "Co", "Co", "Co", "Co", "Co", "Co", "Co", "Co", "Co", "Co", "Co", "Co", "Co", "Co", "Co", "Co", "Co", "Co", "Co", "Co", "Co", "Co", "Co", "Co", "Te", "Te", "Te", "Te", "Zn", "Zn", "Zn", "Zn", "Te", "Te", "Te", "Te", "Zn", "Zn", "Zn", "Zn", "Te", "Te", "Te", "Te", "Zn", "Zn", "Zn", "Zn", "Te", "Te", "Te", "Te", "Zn", "Zn", "Zn", "Zn", "Te", "Te", "Te", "Te", "Zn", "Zn", "Zn", "Zn", "Te", "Te", "Te", "Te", "Zn", "Zn", "Zn", "Zn", "Te", "Te", "Te", "Te", "Zn", "Zn", "Zn", "Zn", "Te", "Te", "Te", "Te", "Zn", "Zn", "Te", "Zn", "Te", "Te", "Te", "Co", "Co", "Co", "Co", "Co", "Co", "Co", "Co", "Co", "Co", "Co", "Co", "Co", "Co", "Co", "Co", "Co", "Co", "Co", "Co", "Co", "Co", "Co", "Co", "Co", "Co", "Co", "Co", "Co", "Co", "Co", "Co", "Co", "Co", "Co", "Co", "Co", "Co", "Co", "Co", "Co", "Co", "Co", "Co", "Co", "Co", "Co", "Co", "Co", "Co", "Co", "Co", "Co", "Co", "Co", "Co", "Co", "Co", "Co", "Co", "Co", "Co", "Co", "Co", "Co", "Co", "Co", "Co", "Co", "Co"], "cartesian_positions_angstrom": [[-1.878, -1.16, -16.854], [-6.199, -7.358, -16.843], [-1.884, -3.657, -16.886], [-6.204, -4.865, -16.875], [-6.166, -2.409, -16.811], [-10.496, -6.109, -16.81], [-10.531, -8.578, -16.82], [-8.194, -3.657, -16.5], [-8.185, -6.124, -16.488], [-3.858, -2.389, -16.488], [-3.874, -4.854, -16.496], [-8.179, -1.166, -16.505], [-3.851, -7.344, -16.507], [-3.879, 0.069, -16.488], [-5.313, -6.085, -15.006], [-9.624, -2.443, -15.02], [-9.599, -4.87, -14.878], [-5.28, -3.637, -14.856], [-5.283, -1.128, -14.85], [-9.616, -7.37, -14.838], [-0.977, 0.066, -14.932], [-7.287, -7.378, -14.576], [-2.947, -1.16, -14.575], [-2.939, -3.639, -14.558], [-7.277, -2.42, -14.587], [-7.273, -4.883, -14.562], [-11.614, -6.06, -14.578], [-7.332, 0.069, -14.445], [-8.854, -1.61, -12.794], [-4.507, -6.907, -12.775], [-4.229, -2.331, -12.682], [-8.532, -6.195, -12.647], [-6.634, -3.708, -12.501], [-5.878, 0.053, -12.488], [-10.928, -4.765, -12.45], [-6.527, -6.547, -10.55], [-2.168, -4.109, -9.973], [-2.208, -0.294, -9.919], [-10.755, -8.694, -9.966], [-6.493, -4.106, -9.9], [-0.021, -0.015, -8.489], [-4.333, -0.016, -8.404], [-4.227, -4.307, -8.397], [-8.74, -4.335, -8.404], [-4.326, -6.498, -6.919], [-8.642, -6.489, -6.884], [-8.642, -2.157, -6.884], [-4.325, -2.167, -6.847], [-6.486, -2.162, -5.35], [-2.162, -2.162, -5.35], [-6.486, -6.486, -5.35], [-10.809, -6.486, -5.35], [-6.486, 0.0, -3.822], [-2.162, 0.0, -3.822], [-6.486, -4.324, -3.822], [-10.809, -4.324, -3.822], [-4.324, -4.324, -2.293], [-8.647, -4.324, -2.293], [0.0, 0.0, -2.293], [-4.324, 0.0, -2.293], [-4.324, -2.162, -0.764], [-8.647, -2.162, -0.764], [-4.324, -6.486, -0.764], [-8.647, -6.486, -0.764], [-10.809, -6.486, 0.764], [-6.486, -6.486, 0.764], [-6.486, -2.162, 0.764], [-2.162, -2.162, 0.764], [-10.809, -4.324, 2.293], [-6.486, -4.324, 2.293], [-6.486, 0.0, 2.293], [-2.162, 0.0, 2.293], [-8.647, -8.647, 3.822], [-4.324, -8.647, 3.822], [-4.324, -4.324, 3.822], [-8.647, -4.324, 3.822], [-8.647, -6.486, 5.35], [-4.324, -6.486, 5.35], [-4.324, -2.162, 5.35], [-8.647, -2.162, 5.35], [-2.164, -2.175, 6.91], [-6.471, -2.318, 6.876], [-10.795, -6.336, 6.872], [-6.492, -6.503, 6.915], [-2.477, -0.024, 8.427], [-10.541, -4.3, 8.487], [-6.676, -4.362, 8.492], [-6.408, -0.012, 8.412], [-4.282, -4.453, 9.291], [-4.477, -8.567, 9.369], [-4.275, -6.55, 11.237], [-5.783, -0.065, 10.963], [-8.542, -1.834, 11.432], [-8.46, -6.312, 11.492], [-4.12, -2.521, 11.459], [-5.9, -6.346, 13.204], [-5.834, -1.427, 13.119], [-10.106, -7.558, 13.169], [-1.433, -0.187, 13.074], [-5.783, -3.922, 13.136], [-10.104, -5.064, 13.204], [-10.206, -2.67, 13.204], [-3.47, -6.324, 13.635], [-7.784, -0.164, 13.502], [-7.807, -7.638, 13.689], [-7.792, -2.719, 13.69], [-3.53, -3.864, 13.677], [-7.832, -5.122, 13.717], [-3.486, -1.357, 13.708], [-4.922, -7.601, 15.087], [-4.939, -5.142, 15.135], [-4.954, -0.179, 15.169], [-9.274, -1.393, 15.117], [-9.267, -3.857, 15.178], [-4.947, -2.642, 15.173], [-9.255, -6.343, 15.199], [-11.264, -7.583, 15.519], [-6.951, -1.393, 15.494], [-11.248, -5.117, 15.534], [-6.92, -6.362, 15.578], [-6.903, -3.886, 15.564], [-2.577, -0.172, 15.565], [-2.609, -2.65, 15.559], [-4.011, -1.411, 17.092], [-8.339, -0.177, 17.07], [-8.332, -7.599, 17.107], [-4.014, -3.888, 17.09], [-8.329, -2.637, 17.084], [-4.012, -6.362, 17.074], [-8.332, -5.118, 17.102], [-1.686, -1.417, 17.48], [-6.026, -0.178, 17.474], [-6.001, -7.584, 17.49], [-10.339, -3.887, 17.487], [-6.017, -2.634, 17.477], [-10.345, -6.361, 17.479], [-6.012, -5.114, 17.496], [-3.105, -2.646, 19.026], [-7.431, -1.414, 19.031], [-3.093, -0.182, 19.031], [-3.103, -5.126, 19.023], [-7.419, -3.879, 19.041], [-11.749, -7.591, 19.02], [-7.426, -6.353, 19.041], [-9.433, -2.646, 19.412], [-5.106, -1.411, 19.408], [-0.786, -0.174, 19.419], [-9.431, -5.118, 19.415], [-5.108, -3.879, 19.421], [-9.437, -7.59, 19.414], [-5.104, -6.35, 19.418], [-10.844, -3.883, 20.966], [-6.509, -2.646, 20.978], [-2.184, -1.415, 20.969], [-10.84, -6.352, 20.962], [-6.509, -5.117, 20.985], [-6.518, -0.185, 20.965], [-6.515, -7.584, 20.973], [-8.519, -3.879, 21.339], [-4.202, -2.644, 21.348], [-8.519, -1.408, 21.35], [-8.521, -6.352, 21.347], [-4.201, -5.112, 21.352], [-4.193, -0.183, 21.335], [-4.191, -7.578, 21.34]]}}, {"contact_face": "(0001)", "contact_strains_percent": [-1.0, -4.8], "area_angstrom2": 74.8, "formula": "Co118Te36Zn33", "electron_barrier_eV": 1.7, "hole_barrier_eV": 0.26, "interface_energy_J_per_m2": 1.62, "rough_electron_barriers_at_the_semiconductors_upper_and_lower_faces_from_the_field_in_its_middle_eV": null, "k_mesh": [4, 4, 1], "largest_force_eV_per_angstrom": 0.049, "relaxation_settled": true, "thickest_mixed_layer_angstrom": 0.0, "contact_atoms": 118, "contact_atoms_over_3.6_angstrom_from_the_semiconductors": 82, "structure_from_the_learned_potential": {"lattice_angstrom": [[8.647, 0.0, 0.0], [0.0, 8.647, 0.0], [3.904, -1.002, 41.525]], "species": ["Co", "Co", "Co", "Co", "Co", "Co", "Co", "Co", "Co", "Co", "Co", "Co", "Co", "Co", "Co", "Co", "Co", "Co", "Co", "Co", "Co", "Co", "Co", "Co", "Co", "Co", "Co", "Co", "Co", "Zn", "Te", "Te", "Te", "Te", "Zn", "Zn", "Zn", "Te", "Te", "Te", "Te", "Zn", "Zn", "Zn", "Zn", "Te", "Te", "Te", "Te", "Zn", "Zn", "Zn", "Zn", "Te", "Te", "Te", "Te", "Zn", "Zn", "Zn", "Zn", "Te", "Te", "Te", "Te", "Zn", "Zn", "Zn", "Zn", "Te", "Te", "Te", "Te", "Zn", "Zn", "Zn", "Zn", "Te", "Te", "Te", "Te", "Zn", "Zn", "Zn", "Zn", "Te", "Te", "Te", "Te", "Zn", "Zn", "Zn", "Te", "Zn", "Te", "Te", "Te", "Zn", "Co", "Co", "Co", "Co", "Co", "Co", "Co", "Co", "Co", "Co", "Co", "Co", "Co", "Co", "Co", "Co", "Co", "Co", "Co", "Co", "Co", "Co", "Co", "Co", "Co", "Co", "Co", "Co", "Co", "Co", "Co", "Co", "Co", "Co", "Co", "Co", "Co", "Co", "Co", "Co", "Co", "Co", "Co", "Co", "Co", "Co", "Co", "Co", "Co", "Co", "Co", "Co", "Co", "Co", "Co", "Co", "Co", "Co", "Co", "Co", "Co", "Co", "Co", "Co", "Co", "Co", "Co", "Co", "Co", "Co", "Co", "Co", "Co", "Co", "Co", "Co", "Co", "Co", "Co", "Co", "Co", "Co", "Co", "Co", "Co", "Co", "Co", "Co", "Co"], "cartesian_positions_angstrom": [[6.071, 7.194, -16.506], [0.306, 1.418, -16.496], [5.501, 4.869, -16.496], [7.21, 3.154, -16.492], [8.38, 7.757, -16.489], [0.89, 3.737, -16.486], [7.804, 5.448, -16.49], [6.643, 0.842, -16.474], [3.762, 6.619, -16.469], [2.61, 1.977, -16.467], [3.184, 4.305, -16.458], [4.914, 2.556, -16.45], [4.338, 0.263, -16.443], [1.467, 6.032, -16.435], [2.044, 8.344, -16.428], [5.127, 6.185, -14.61], [8.536, 2.797, -14.612], [7.403, 6.764, -14.604], [2.199, 3.324, -14.586], [6.824, 4.481, -14.59], [7.983, 0.426, -14.564], [1.05, 7.376, -14.51], [4.519, 3.916, -14.511], [3.881, 1.603, -14.5], [6.256, 2.198, -14.489], [2.805, 5.607, -14.48], [3.343, 7.93, -14.468], [0.485, 5.035, -14.47], [1.609, 1.04, -14.464], [5.684, 8.514, -14.286], [0.042, 1.612, -12.539], [8.563, 6.446, -12.482], [4.887, 2.586, -12.474], [4.009, 6.515, -12.471], [1.899, 4.453, -12.41], [2.779, 0.567, -12.374], [6.357, 6.516, -10.735], [2.205, 8.414, -9.94], [6.432, 0.245, -9.922], [2.151, 3.934, -9.901], [6.516, 4.161, -9.876], [0.006, 0.057, -8.475], [4.318, 4.321, -8.43], [0.044, 4.352, -8.395], [4.294, 0.025, -8.385], [4.321, 6.474, -6.878], [4.316, 2.174, -6.848], [0.009, 6.53, -6.898], [0.004, 2.168, -6.862], [6.486, 2.162, -5.35], [6.486, 6.486, -5.35], [2.162, 2.162, -5.35], [2.162, 6.486, -5.35], [6.486, 4.324, -3.822], [6.486, 8.647, -3.822], [2.162, 4.324, -3.822], [2.162, 8.647, -3.822], [0.0, 0.0, -2.293], [0.0, 4.324, -2.293], [4.324, 0.0, -2.293], [4.324, 4.324, -2.293], [0.0, 2.162, -0.764], [0.0, 6.486, -0.764], [4.324, 2.162, -0.764], [4.324, 6.486, -0.764], [2.162, 6.486, 0.764], [2.162, 2.162, 0.764], [6.486, 6.486, 0.764], [6.486, 2.162, 0.764], [2.162, 8.647, 2.293], [2.162, 4.324, 2.293], [6.486, 8.647, 2.293], [6.486, 4.324, 2.293], [4.324, 4.324, 3.822], [4.324, 0.0, 3.822], [8.647, 4.324, 3.822], [8.647, 0.0, 3.822], [4.324, 6.486, 5.35], [4.324, 2.162, 5.35], [8.647, 6.486, 5.35], [8.647, 2.162, 5.35], [6.49, 2.195, 6.864], [6.478, 6.517, 6.88], [2.161, 2.145, 6.899], [2.165, 6.476, 6.874], [1.82, 8.609, 8.375], [2.499, 4.327, 8.364], [6.395, 4.325, 8.459], [6.543, 0.048, 8.484], [0.174, 4.514, 9.265], [4.13, 8.528, 9.363], [5.795, 3.843, 11.157], [3.78, 1.892, 11.195], [7.002, 8.582, 11.188], [0.21, 6.481, 11.213], [4.657, 6.458, 11.218], [8.494, 2.64, 11.242], [1.915, 8.491, 13.051], [5.927, 7.378, 13.181], [7.095, 3.313, 13.211], [7.682, 5.609, 13.252], [4.241, 0.453, 13.262], [0.774, 3.873, 13.263], [8.22, 7.925, 13.263], [5.365, 5.053, 13.268], [4.812, 2.756, 13.28], [2.487, 2.181, 13.292], [1.365, 6.15, 13.331], [6.53, 1.003, 13.334], [3.048, 4.474, 13.351], [3.625, 6.75, 13.368], [0.169, 1.553, 13.363], [7.262, 6.935, 15.188], [6.694, 4.634, 15.188], [5.543, 0.016, 15.198], [2.08, 3.484, 15.22], [4.403, 4.062, 15.218], [6.123, 2.346, 15.216], [0.346, 5.206, 15.22], [3.814, 1.747, 15.22], [7.852, 0.58, 15.226], [3.233, 8.106, 15.233], [0.927, 7.517, 15.236], [1.514, 1.169, 15.241], [4.97, 6.368, 15.243], [8.42, 2.904, 15.243], [2.66, 5.787, 15.256], [6.514, 0.997, 17.194], [4.214, 0.422, 17.192], [1.902, 8.487, 17.188], [8.243, 7.91, 17.192], [7.093, 3.304, 17.189], [4.789, 2.725, 17.189], [2.485, 2.146, 17.195], [0.174, 1.57, 17.199], [7.666, 5.609, 17.185], [5.366, 5.031, 17.193], [3.062, 4.449, 17.207], [0.75, 3.877, 17.192], [5.943, 7.338, 17.183], [3.636, 6.765, 17.204], [1.324, 6.184, 17.199], [7.847, 0.596, 19.155], [5.543, 0.019, 19.155], [3.236, 8.093, 19.159], [0.927, 7.515, 19.161], [8.423, 2.902, 19.158], [6.119, 2.326, 19.156], [3.814, 1.749, 19.155], [1.506, 1.173, 19.158], [0.35, 5.209, 19.155], [6.695, 4.633, 19.155], [4.392, 4.055, 19.158], [2.082, 3.479, 19.156], [7.27, 6.938, 19.155], [4.967, 6.361, 19.158], [2.659, 5.786, 19.158], [6.518, 0.992, 21.121], [4.212, 0.416, 21.119], [1.904, 8.489, 21.119], [8.243, 7.912, 21.122], [7.092, 3.302, 21.122], [4.787, 2.723, 21.118], [2.48, 2.146, 21.117], [0.173, 1.569, 21.123], [7.666, 5.608, 21.123], [5.365, 5.03, 21.123], [3.059, 4.453, 21.115], [0.749, 3.876, 21.117], [5.941, 7.335, 21.124], [3.636, 6.759, 21.121], [1.326, 6.184, 21.117], [7.849, 0.593, 23.094], [5.544, 0.016, 23.088], [3.234, 8.088, 23.081], [0.924, 7.522, 23.092], [8.419, 2.898, 23.088], [6.122, 2.323, 23.075], [3.811, 1.747, 23.076], [1.5, 1.172, 23.083], [0.346, 5.209, 23.075], [6.692, 4.633, 23.098], [4.394, 4.058, 23.085], [2.084, 3.481, 23.065], [7.272, 6.939, 23.096], [4.975, 6.359, 23.089], [2.661, 5.785, 23.072]]}, "structure_relaxed_in_r2scan": {"lattice_angstrom": [[8.647, 0.0, 0.0], [0.0, 8.647, 0.0], [3.985, -0.918, 42.341]], "species": ["Co", "Co", "Co", "Co", "Co", "Co", "Co", "Co", "Co", "Co", "Co", "Co", "Co", "Co", "Co", "Co", "Co", "Co", "Co", "Co", "Co", "Co", "Co", "Co", "Co", "Co", "Co", "Co", "Co", "Zn", "Te", "Te", "Te", "Te", "Zn", "Zn", "Zn", "Te", "Te", "Te", "Te", "Zn", "Zn", "Zn", "Zn", "Te", "Te", "Te", "Te", "Zn", "Zn", "Zn", "Zn", "Te", "Te", "Te", "Te", "Zn", "Zn", "Zn", "Zn", "Te", "Te", "Te", "Te", "Zn", "Zn", "Zn", "Zn", "Te", "Te", "Te", "Te", "Zn", "Zn", "Zn", "Zn", "Te", "Te", "Te", "Te", "Zn", "Zn", "Zn", "Zn", "Te", "Te", "Te", "Te", "Zn", "Zn", "Zn", "Te", "Zn", "Te", "Te", "Te", "Zn", "Co", "Co", "Co", "Co", "Co", "Co", "Co", "Co", "Co", "Co", "Co", "Co", "Co", "Co", "Co", "Co", "Co", "Co", "Co", "Co", "Co", "Co", "Co", "Co", "Co", "Co", "Co", "Co", "Co", "Co", "Co", "Co", "Co", "Co", "Co", "Co", "Co", "Co", "Co", "Co", "Co", "Co", "Co", "Co", "Co", "Co", "Co", "Co", "Co", "Co", "Co", "Co", "Co", "Co", "Co", "Co", "Co", "Co", "Co", "Co", "Co", "Co", "Co", "Co", "Co", "Co", "Co", "Co", "Co", "Co", "Co", "Co", "Co", "Co", "Co", "Co", "Co", "Co", "Co", "Co", "Co", "Co", "Co", "Co", "Co", "Co", "Co", "Co", "Co"], "cartesian_positions_angstrom": [[6.091, 7.225, -16.733], [0.309, 1.424, -16.691], [5.506, 4.89, -16.708], [7.216, 3.15, -16.719], [8.417, 7.761, -16.72], [0.898, 3.746, -16.708], [7.825, 5.45, -16.681], [6.639, 0.84, -16.67], [3.774, 6.622, -16.669], [2.612, 1.996, -16.691], [3.201, 4.313, -16.67], [4.92, 2.594, -16.633], [4.369, 0.268, -16.687], [1.479, 6.038, -16.652], [2.057, 8.353, -16.675], [5.139, 6.203, -14.746], [8.54, 2.803, -14.784], [7.377, 6.784, -14.75], [2.205, 3.318, -14.708], [6.824, 4.468, -14.744], [7.956, 0.419, -14.7], [1.061, 7.366, -14.697], [4.51, 3.932, -14.654], [3.893, 1.562, -14.698], [6.267, 2.167, -14.633], [2.799, 5.608, -14.657], [3.339, 7.947, -14.646], [0.498, 5.039, -14.614], [1.599, 1.028, -14.657], [5.664, 8.514, -14.282], [0.057, 1.721, -12.593], [8.526, 6.463, -12.536], [4.782, 2.541, -12.526], [4.014, 6.569, -12.509], [1.936, 4.603, -12.423], [2.699, 0.592, -12.418], [6.358, 6.5, -10.722], [2.22, 8.476, -9.944], [6.45, 0.246, -9.944], [2.131, 3.914, -9.939], [6.495, 4.128, -9.901], [-0.006, 0.052, -8.472], [4.304, 4.331, -8.453], [0.02, 4.357, -8.413], [4.328, 0.031, -8.385], [4.317, 6.48, -6.886], [4.312, 2.184, -6.852], [0.013, 6.526, -6.902], [0.007, 2.175, -6.867], [6.486, 2.162, -5.35], [6.486, 6.486, -5.35], [2.162, 2.162, -5.35], [2.162, 6.486, -5.35], [6.486, 4.324, -3.822], [6.486, 8.647, -3.822], [2.162, 4.324, -3.822], [2.162, 8.647, -3.822], [0.0, 0.0, -2.293], [0.0, 4.324, -2.293], [4.324, 0.0, -2.293], [4.324, 4.324, -2.293], [0.0, 2.162, -0.764], [0.0, 6.486, -0.764], [4.324, 2.162, -0.764], [4.324, 6.486, -0.764], [2.162, 6.486, 0.764], [2.162, 2.162, 0.764], [6.486, 6.486, 0.764], [6.486, 2.162, 0.764], [2.162, 8.647, 2.293], [2.162, 4.324, 2.293], [6.486, 8.647, 2.293], [6.486, 4.324, 2.293], [4.324, 4.324, 3.822], [4.324, 0.0, 3.822], [8.647, 4.324, 3.822], [8.647, 0.0, 3.822], [4.324, 6.486, 5.35], [4.324, 2.162, 5.35], [8.647, 6.486, 5.35], [8.647, 2.162, 5.35], [6.493, 2.182, 6.87], [6.475, 6.494, 6.87], [2.163, 2.153, 6.896], [2.162, 6.48, 6.88], [1.811, 8.625, 8.374], [2.484, 4.327, 8.374], [6.389, 4.319, 8.466], [6.524, -0.004, 8.468], [0.164, 4.383, 9.332], [4.117, 8.63, 9.388], [5.865, 3.876, 11.173], [3.788, 2.068, 11.159], [6.974, 8.36, 11.143], [0.334, 6.472, 11.192], [4.647, 6.472, 11.225], [8.286, 2.349, 11.201], [1.968, 8.533, 13.026], [5.999, 7.402, 13.302], [7.141, 3.349, 13.351], [7.719, 5.643, 13.348], [4.291, 0.454, 13.281], [0.812, 3.928, 13.336], [8.297, 7.952, 13.38], [5.422, 5.078, 13.38], [4.864, 2.779, 13.4], [2.514, 2.201, 13.38], [1.415, 6.211, 13.453], [6.598, 1.051, 13.366], [3.116, 4.492, 13.457], [3.652, 6.81, 13.472], [0.267, 1.592, 13.478], [7.298, 6.96, 15.336], [6.726, 4.652, 15.361], [5.568, 0.047, 15.313], [2.105, 3.502, 15.365], [4.428, 4.076, 15.387], [6.151, 2.352, 15.367], [0.376, 5.235, 15.353], [3.846, 1.773, 15.334], [7.858, 0.61, 15.396], [3.245, 8.132, 15.373], [0.973, 7.558, 15.384], [1.547, 1.174, 15.41], [5.011, 6.393, 15.366], [8.452, 2.938, 15.362], [2.691, 5.796, 15.45], [6.576, 1.055, 17.464], [4.277, 0.478, 17.434], [1.97, 8.548, 17.524], [8.313, 7.968, 17.449], [7.156, 3.36, 17.46], [4.848, 2.78, 17.465], [2.548, 2.206, 17.439], [0.236, 1.632, 17.442], [7.73, 5.669, 17.45], [5.424, 5.094, 17.459], [3.124, 4.51, 17.49], [0.814, 3.94, 17.467], [6.005, 7.402, 17.451], [3.701, 6.823, 17.438], [1.382, 6.248, 17.456], [7.891, 0.636, 19.461], [5.58, 0.06, 19.463], [3.284, 8.127, 19.467], [0.966, 7.553, 19.496], [8.464, 2.939, 19.472], [6.16, 2.364, 19.471], [3.853, 1.787, 19.47], [1.544, 1.219, 19.468], [0.393, 5.248, 19.46], [6.735, 4.67, 19.461], [4.434, 4.092, 19.475], [2.122, 3.513, 19.465], [7.312, 6.977, 19.458], [5.006, 6.401, 19.459], [2.7, 5.831, 19.466], [6.591, 1.068, 21.561], [4.283, 0.49, 21.555], [1.982, 8.565, 21.534], [8.311, 7.992, 21.557], [7.168, 3.377, 21.554], [4.862, 2.797, 21.56], [2.551, 2.215, 21.565], [0.246, 1.639, 21.561], [7.743, 5.682, 21.551], [5.439, 5.104, 21.549], [3.133, 4.524, 21.542], [0.822, 3.954, 21.559], [6.018, 7.407, 21.555], [3.708, 6.832, 21.568], [1.405, 6.251, 21.553], [7.904, 0.652, 23.596], [5.588, 0.071, 23.552], [3.28, 8.147, 23.579], [0.978, 7.568, 23.509], [8.482, 2.95, 23.568], [6.175, 2.377, 23.564], [3.87, 1.805, 23.554], [1.556, 1.221, 23.584], [0.402, 5.268, 23.578], [6.751, 4.685, 23.564], [4.444, 4.117, 23.555], [2.139, 3.532, 23.548], [7.328, 6.991, 23.582], [5.027, 6.414, 23.567], [2.715, 5.831, 23.568]]}}], "notes_on_the_results": {"why_null": "Values of barrier_standard_error_eV, barrier_standard_error_is and rough_electron_barriers_at_the_semiconductors_upper_and_lower_faces_from_the_field_in_its_middle_eV that aren't known to be sound are left out.", "notes": ["in cells 1 and 2 the two interfaces together are rich in the semiconductor's anions, as the search could choose among a face's endings and add atoms; a real contact with fewer to draw on could have another barrier", "the search could add or remove atoms at the chemical potentials given, as if from a reservoir, and the interface energy includes what that gained; had the two crystals been their only source, with pure elements left over, the same cells would give 1.87 J/m², or less if those elements reacted in turn", "the calculated gap is 0.2 to 0.4 eV narrower than the measured one", "the learned potential has no spin; in r²SCAN the moments were started parallel, and some may have turned over; no other start was tried, though another order may lie lower, and the real crystal may be antiferromagnetic or nonmagnetic"]}, "run_times": ["structure search with the learned potential PET-MAD, 2 runs (165 to 187 atoms): 1,201 to 1,330 s each on 16 vCPUs (AMD EPYC).", "r²SCAN relaxation in our DFT code (165 atoms): 3,013 s on 16 vCPUs (AMD EPYC).", "r²SCAN single point in our DFT code (165 atoms): 4,495 s on 60 vCPUs (AMD EPYC).", "r²SCAN relaxation in our DFT code (187 atoms): 1,081 s on 60 vCPUs (AMD EPYC).", "r²SCAN single point in our DFT code (187 atoms): 762 s on 60 vCPUs (AMD EPYC).", "r²SCAN relaxation of the bulk contact, strained and unstrained, in our DFT code, 2 runs (2 atoms): 111 to 349 s each on 4 vCPUs (Intel Xeon)."]}